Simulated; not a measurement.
{"material": "amorphous Si₅₅P₂₃Al₂₂ oxide", "nominal_atomic_percent": {"Al": 7.32, "O": 66.72, "P": 7.65, "Si": 18.3}, "how_its_cells_were_made": "The learned potential PET-MAD-S 1.6 cooled 6 melts of about 98 atoms (starting temperature 4100 to 4300 K) at 90 to 95 K/ps, with its pressure corrected to DFT's, to 45% of their starting temperature, and then to 300 K in a few ps. VASP, in r²SCAN+rVV10 without spin, then relaxed each glass's atoms and volume at 0 K. Springs kept the hot anions from pairing. So fast a quench leaves more disorder than a real glass has, and the composition may really crystallise or unmix.", "cell": "Number 2 of 6. One cell's values scatter about the glass's.", "atoms_in_the_cell": {"Al": 8, "O": 68, "P": 8, "Si": 18}, "structure": {"method": "A learned potential's quench, last relaxed in r²SCAN+rVV10 by our DFT code.", "cubic_cell_side_angstrom": 11.264, "positions_angstrom": {"Al": [[5.01, 10.97, 5.03], [6.04, 7.75, 1.78], [11.01, 3.91, 8.51], [2.88, 0.44, 0.13], [5.16, 8.81, 8.21], [6.71, 3.55, 4.34], [10.86, 5.56, 4.36], [8.39, 6.73, 11.05]], "O": [[3.24, 10.08, 10.91], [7.88, 0.52, 6.69], [3.78, 1.75, 10.81], [10.09, 1.43, 10.86], [7.27, 7.66, 0.65], [1.88, 8.71, 5.38], [7.62, 6.12, 9.55], [8.03, 5.93, 7.1], [3.66, 9.11, 7.38], [4.99, 7.22, 4.9], [1.28, 0.59, 10.46], [6.2, 10.22, 8.64], [10.65, 10.09, 10.78], [1.12, 0.85, 4.01], [3.59, 10.36, 4.32], [9.8, 3.85, 9.77], [10.25, 3.91, 4.68], [1.4, 9.74, 3.0], [9.9, 1.57, 5.32], [0.07, 0.37, 8.15], [10.08, 3.22, 7.14], [0.97, 2.74, 8.93], [5.29, 3.74, 10.28], [5.17, 0.75, 6.69], [9.62, 7.85, 10.36], [5.98, 0.5, 3.86], [8.47, 11.15, 4.13], [9.29, 5.66, 0.8], [5.99, 4.91, 8.09], [7.41, 7.71, 5.34], [6.69, 2.79, 5.9], [5.13, 3.44, 3.68], [5.84, 9.5, 5.65], [8.14, 2.82, 0.38], [2.65, 4.54, 6.7], [3.29, 5.32, 3.62], [7.75, 2.45, 3.44], [10.12, 10.39, 6.16], [0.45, 5.31, 7.78], [6.16, 7.38, 7.87], [4.67, 8.34, 9.86], [8.22, 9.91, 10.38], [7.32, 5.14, 4.62], [0.81, 2.65, 5.78], [5.86, 2.18, 1.03], [10.59, 3.61, 1.08], [7.66, 0.61, 1.67], [9.61, 6.52, 5.02], [9.78, 9.53, 8.51], [5.31, 6.35, 2.46], [7.12, 0.89, 10.51], [0.05, 0.23, 1.61], [11.02, 5.55, 2.63], [2.21, 6.94, 7.28], [0.97, 5.86, 5.38], [4.25, 2.89, 7.93], [6.32, 8.7, 3.3], [4.54, 8.46, 1.1], [2.71, 0.81, 8.15], [2.59, 0.55, 1.8], [3.16, 7.88, 3.26], [6.64, 2.28, 8.4], [0.52, 5.69, 0.21], [5.7, 10.24, 11.21], [2.46, 2.98, 3.53], [3.12, 1.62, 5.68], [0.96, 9.26, 7.64], [3.84, 3.75, 1.4]], "P": [[1.6, 5.57, 6.76], [6.95, 6.13, 8.19], [6.13, 8.29, 4.76], [10.54, 2.9, 5.74], [7.22, 1.63, 0.6], [10.76, 5.24, 1.15], [4.49, 9.21, 11.08], [9.57, 9.29, 10.01]], "Si": [[4.59, 2.93, 0.25], [11.11, 0.3, 0.04], [1.28, 1.21, 8.84], [4.16, 6.65, 3.52], [1.91, 2.07, 4.7], [6.78, 10.6, 10.06], [8.13, 6.22, 5.44], [6.68, 1.6, 6.91], [10.94, 10.19, 7.54], [2.24, 8.51, 6.93], [2.56, 9.17, 3.99], [9.06, 0.22, 5.6], [7.43, 0.9, 3.35], [3.75, 3.87, 3.06], [9.72, 3.01, 11.11], [3.74, 1.59, 7.16], [1.33, 0.03, 2.63], [5.54, 3.46, 8.71]]}}, "density": {"method": "The volume that VASP's r²SCAN+rVV10 gave after the learned potential's quench.", "known_error": "It was 4% from the measured density (root mean square) in 45 oxide glasses and dense films.", "g_per_cm3": 2.39}, "thermal_conductivity": {"method": "Calculated by the harmonic theory of Allen and Feldman, in r²SCAN+rVV10 without spin, by our plane-wave PAW DFT code. That relaxed the cell's atoms again at its volume, to 0.003 eV/Å, and found its force constants by perturbation theory, at 500 eV and Γ. They were interpolated to 4×4×4 wavevectors, with the long-ranged forces of the Born charges. A mode's diffusivity sums its couplings to the others by the heat flux, and we gave that sum's delta function a Gaussian's standard deviation of 1.5 meV, which is four spacings of the lower half of the modes. The modes have Bose–Einstein statistics, and the structure is frozen at every temperature. Anharmonicity, the long free paths of sound waves, any electrons' heat and a film's interfaces are left out.", "known_error": "It usually reads low, and it failed its check on films. For about 55 bulk oxide glasses at room temperature, it gave a median 0.8 of the measured value, and 0.65 to 1.1 for eight in ten. About a quarter of those were measured as diffusivities, which we multiplied by our own heat capacities. For 19 oxide and nitride films the median was 0.8 too, but that range was 0.5 to 1.6, and it predicted the changes between one laboratory's films no better than assuming none. In–Zn and In–Ga–Zn oxides read 0.45 to 0.75, and no oxide of Hf or Zr could be checked. Other temperatures are nearly unchecked, and the cold values can be much lower still, as Si₃N₄'s was at 100 K.", "at_300_k_w_per_m_k": 0.853, "along_x_y_and_z_at_300_k_w_per_m_k": [0.787, 0.826, 0.947], "by_temperature_w_per_m_k": {"100 K": 0.423, "150 K": 0.587, "200 K": 0.703, "250 K": 0.788, "300 K": 0.853, "400 K": 0.945, "500 K": 1.0, "600 K": 1.04}}, "dielectric_response": {"method": "Perturbation theory in r²SCAN+rVV10 by our DFT code, on a shifted 2×2×2 mesh, with the ions' part from the harmonic modes at Γ. One soft mode can dominate that part in a cell.", "known_error": "These weren't themselves checked against measurements. In 356 oxide cells both constants were a median 2% above those of a method in VASP, whose static constant erred by about 25% against measured oxides. That one was 1.6 to 1.8 times too high for five of nine films with much La or Zr, and only 0.4 to 0.6 of the four highest measured constants, those of Nb₂O₅, SrTa₂O₆, LaLuO₃ and a bismuth borate.", "electronic_dielectric_constant": 2.25, "static_dielectric_constant": 4.32, "mean_born_charges_e": {"Al": 2.75, "O": -1.59, "P": 3.49, "Si": 3.22}}, "run_times": ["r²SCAN+rVV10 relaxation, perturbation theory with a field and Allen–Feldman sums in our DFT code (102 atoms): 495 s on 16 vCPUs (AMD EPYC)."]}